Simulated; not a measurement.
{"formula": "ScMoF6", "space_group": "Fm-3m", "property": "Bader charges", "method": {"name": "r²SCAN+U (U = 2.7 eV on Mo), with Bader's analysis of the density", "program": "our DFT code", "known_error": "In our tests on over 100 crystals, our DFT code's and VASP's mean charges of an element differed by 0.01 e in the median, and by about 0.3 e at most, in perchlorates, where our DFT code's match a calculation with all the electrons."}, "notes": ["A Bader charge is not an oxidation state: in a salt it's usually smaller, and in an alloy it also counts how the atoms share the space.", "Our own script averages the atoms' charges, and gives any maximum of the density on a bond between two like atoms of a non-metal or metalloid to those atoms.", "The remaining notes are on the crystal's structure and ground state.", "The gap in r²SCAN+U may be too narrow, but a U on Mo or W can also open a gap in a crystal that is really a metal.", "r²SCAN+U can choose the wrong magnetic order, or give one to a crystal that really has none."], "values": {"mean_charges_e": {"Sc": 2.28, "Mo": 2.25, "F": -0.76}, "mean_basin_volumes_Å3": {"Sc": 8.1, "Mo": 12.9, "F": 16.3}}, "structure": {"cell": {"a": 8.139}, "sites": [["Sc", "4a", 0, 0, 0], ["Mo", "4b", 0.5, 0.5, 0.5], ["F", "24e", 0.2471, 0, 0]], "relaxed_in": "r²SCAN+U (U = 2.7 eV on Mo)", "starting_structure": "a calculated one, made by putting other elements into a structure from the Materials Project or the Crystallography Open Database and relaxing it with the learned potential PET-OMat"}, "ground_state": {"method": "r²SCAN+U", "program": "our DFT code", "energy_above_hull_meV_per_atom": 6, "magnetic_order": "antiferromagnetic"}, "notes_on_the_results": {"notes": ["The basins leave out 12% of the cell, where the density is under 0.001 electrons per bohr³."]}, "run_times": {"this_property": ["Our DFT code, r²SCAN+U single point with Bader charges (16 atoms, 216 k-points, spin-polarised): 19 s on 16 vCPUs (AMD EPYC)."]}}